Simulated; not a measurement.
{"formula": "Ca2RuPtSn4", "space_group": "Amm2", "property": "Bader charges", "method": {"name": "r²SCAN, with Bader's analysis of the density", "program": "our DFT code", "known_error": "In our tests on over 100 crystals, our DFT code's and VASP's mean charges of an element differed by 0.01 e in the median, and by about 0.3 e at most, in perchlorates, where our DFT code's match a calculation with all the electrons."}, "notes": ["Sites are numbered by element in the order of the structure's list, and are given only where an element's atoms differ by 0.05 e or more.", "A Bader charge is not an oxidation state: in a salt it's usually smaller, and in an alloy it also counts how the atoms share the space.", "Our own script averages the atoms' charges, and gives any maximum of the density on a bond between two like atoms of a non-metal or metalloid to those atoms.", "Electrons between the atoms, as in an electride, count as an atom's unless the density has a maximum there.", "The values leave out spin–orbit coupling."], "values": {"mean_charges_e": {"Ca": 1.38, "Ru": -1.07, "Pt": -1.54, "Sn": -0.04}, "charges_of_unlike_sites_e": {"Sn1": -0.07, "Sn2": -0.01}, "mean_basin_volumes_Å3": {"Ca": 14.1, "Ru": 23.3, "Pt": 26.6, "Sn": 25.5}}, "structure": {"cell": {"a": 7.571, "b": 4.352, "c": 10.93}, "sites": [["Ca", "2a", 0, 0, 0], ["Ca", "2b", 0.5, 0, 0.1344], ["Ru", "2a", 0, 0, 0.2767], ["Pt", "2b", 0.5, 0, 0.8552], ["Sn", "4c", 0.1994, 0, 0.7104], ["Sn", "4c", 0.2934, 0, 0.422]], "relaxed_in": "r²SCAN", "starting_structure": "a calculated one from the Open Quantum Materials Database"}, "ground_state": {"method": "r²SCAN", "program": "our DFT code", "energy_above_hull_meV_per_atom": 9, "magnetic_order": "none"}, "run_times": {"this_property": ["Our DFT code, r²SCAN single point with Bader charges (8 atoms, 540 k-points): 48 s on 4 vCPUs (AMD EPYC)."]}}